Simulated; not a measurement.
{"formula": "Hf4V2In5", "space_group": "P2/m", "property": "orbital make-up of the electronic states", "method": {"name": "r²SCAN, with Löwdin's projections of the states", "program": "our DFT code", "known_error": "In our tests on 61 crystals, our DFT code and VASP agreed within 0.05 eV on a centre and 1 point on a share nine times in ten, but another choice of orbitals often changes a share by 10 to 60% of itself, and typically moves a centre by 0.1 eV, or by 0.3 for an early metal's d and 0.7 for a metal's p."}, "notes": ["Our DFT code projects the states on free atoms' orbitals, made orthogonal by Löwdin's method, and our own script averages over energy, so counts and shares are approximate.", "A shell's centre is the mean energy of the middle 80% of its filled states, over all its element's atoms, and its marks are the means around their 10% and 90% points. Its count includes its share of the bonds, so a formally empty shell has one too.", "Energies are from the Fermi level, and states are counted down to −17 eV. A shell may have gaps between its marks, so its centre is a mean and needn't be a level. Weight in a distant band can pull a mark far out, and the centre too.", "Densities of states are of both spins, and are converged to about 5%, except beside narrow peaks and in dips. Those at the Fermi level are averaged over about 0.1 eV, so beside a steep edge they take in its tail.", "The rest of the states lies in shells that aren't named, such as most elements' outer s, or in no orbital, as between the atoms. Most metals' empty p shells aren't projected on, so their neighbours' counts and shares take in part of that weight.", "These states are calculated without spin–orbit coupling, which would split Hf 5d and In 5p.", "The remaining notes are on the crystal's structure and ground state.", "r²SCAN can give a metal moments that are too large, or that the real one lacks, and can choose the wrong order."], "values": {"filled_shells": {"Hf 5d": {"electrons_per_atom": 3.1, "centre_eV": -1.94, "lower_mark_eV": -4.9, "upper_mark_eV": -0.4}, "V 3d": {"electrons_per_atom": 3.8, "centre_eV": -1.68, "lower_mark_eV": -3.0, "upper_mark_eV": -0.6}, "In 5s": {"electrons_per_atom": 1.1, "centre_eV": -5.94, "lower_mark_eV": -8.5, "upper_mark_eV": -2.5}, "In 5p": {"electrons_per_atom": 2.2, "centre_eV": -2.97, "lower_mark_eV": -6.9, "upper_mark_eV": -0.7}}, "states_at_the_fermi_level_per_eV_per_atom": 0.42, "mean_states_per_eV_per_atom_in_ranges_from_the_fermi_level": {"−1.5 to 0 eV": 0.75, "−0.3 to 0 eV": 0.44, "0 to 0.3 eV": 0.41, "0 to 1.5 eV": 0.66}, "shares_at_the_fermi_level_percent": {"Hf 5d": 43, "In 5p": 24, "V 3d": 24, "In 5s": 3, "the rest": 7}, "states_at_the_fermi_level_per_eV_per_atom_of_its_element": {"Hf 5d": 0.49, "V 3d": 0.54, "In 5s": 0.032, "In 5p": 0.22}}, "structure": {"cell": {"a": 7.681, "b": 3.247, "c": 9.379, "beta": 95.3}, "sites": [["Hf", "2m", 0.269, 0, 0.5652], ["Hf", "2m", 0.3149, 0, 0.1418], ["V", "2n", 0.4318, 0.5, 0.3732], ["In", "1b", 0, 0.5, 0], ["In", "2n", 0.0495, 0.5, 0.3253], ["In", "2n", 0.3435, 0.5, 0.8591]], "relaxed_in": "r²SCAN", "starting_structure": "a calculated one from the Alexandria database"}, "ground_state": {"method": "r²SCAN", "program": "our DFT code", "energy_above_hull_meV_per_atom": 42, "magnetic_order": "antiferromagnetic"}, "notes_on_the_results": {"notes": ["Within 1.5 eV of the Fermi level the density of states, per eV and atom and averaged over about 0.1 eV, is highest (0.99) at −1.25 eV. Within 1.5 eV of the Fermi level it is lowest (0.40) at +0.15 eV."]}, "run_times": {"this_property": ["Our DFT code, r²SCAN single point with density of states (22 atoms, 144 k-points, 847-point k-mesh for the density of states, spin-polarised): 6.0 min on 16 vCPUs (Intel Xeon)."]}}